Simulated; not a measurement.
{"formula": "Hf3Co6Ga2", "space_group": "Im-3m", "property": "plasma frequency and Fermi velocity", "method": {"name": "r²SCAN", "program": "The DFT code and BoltzTraP2 26.3.1", "known_error": "In our tests on 28 metals, its plasma frequencies missed the measured ones by 13% in the median and were mostly too high, most of all in the magnets Fe and FeSn, at 1.7 and 2.6 times the measured."}, "notes": ["BoltzTraP2 interpolated the bands from 444 irreducible k-points. The sums over the Fermi surface are at 300 K, without spin–orbit coupling. The plasma frequency is Drude's, unscreened. All electrons are taken to have one mean free path λ, which isn't calculated. Correlations that make electrons heavier are left out.", "These are the figures of the magnetic order that is given, and can change much with that order.", "The remaining notes are on the crystal's structure and ground state.", "r²SCAN puts the magnetic metals Cr, Fe and Co too low in energy beside many of their compounds, so one that has been made can seem unstable, most of all where that element is among its competing phases.", "r²SCAN can give a metal moments that are too large, or that the real one lacks, and can choose the wrong order."], "structure": {"cell": {"a": 8.514}, "sites": [["Hf", "12e", 0.2838, 0, 0], ["Co", "24h", 0, 0.3429, 0.3429], ["Ga", "8c", 0.25, 0.25, 0.25]], "relaxed_in": "r²SCAN", "starting_structure": "a calculated one from the Alexandria database"}, "values": {"plasma_frequency_eV": 2.23, "rms_fermi_velocity_1e5_m_per_s": 1.51, "resistivity_times_mean_free_path_1e-16_ohm_m2": 18.5, "spin_polarisation_of_current_percent": 49}, "ground_state": {"method": "r²SCAN", "program": "dft", "energy_above_hull_meV_per_atom": 95, "magnetic_order": "ferromagnetic"}, "notes_on_the_results": {"notes": ["The mean plasma frequency is 1.92 eV for the majority spin and 1.13 eV for the minority spin, which add in squares. In these sums the two spins have 0.34 and 0.84 states per eV and atom, with root-mean-square velocities of 2.43 and 0.90 × 10⁵ m/s. With one relaxation time, the current's spin polarisation is 49%, in favour of the majority spin."]}, "run_times": {"this_property": ["r²SCAN single point with band energies, 14 runs (22 atoms, 7×7×7 k-mesh, spin-polarised): from 45 s (bands at 195 k-points) to 3.3 min (bands at 160 k-points) on 16 vCPUs, summing to 26 min.", "BoltzTraP2, band interpolation and Boltzmann transport, 5 runs (22 atoms, 29 bands): from 11 s (20 irreducible k-points) to 26 s (444 irreducible k-points) on 4 vCPUs (Intel Xeon), summing to 78 s.", "Together these used 6.9 vCPU-hours."]}}